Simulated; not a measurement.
{"formula": "FrEuO2", "space_group": "P6_3/mmc", "property": "Mössbauer parameters", "of": {"nucleus": "151Eu"}, "method": {"name": "r²SCAN", "program": "dft", "known_error": "In our tests its isomer shifts missed 26 measured ones by 1.3 mm/s on average, of a range of 14."}, "notes": ["The parameters are for atoms at rest. Velocities are for the γ ray of 21.54 keV. The coupling is eQVzz, for the ground level's tabulated quadrupole moment Q of +903 mb (Stone, IAEA, INDC(NDS)-0833, 2021).", "The isomer shift is against EuF₃, from the density at the nucleus by a straight line that is fitted to the measured shifts of 26 sites. It spreads the shifts of Eu(II) about half as widely again as they are measured. For Eu(III) it has held only in oxides and a fluoride. Beside Cl and Br, r²SCAN left that ion partly divalent, and its shift 4 mm/s too low. We haven't compared this nucleus's calculated couplings with measured ones.", "Spin–orbit coupling is left out, which can move the gradients at and beside Eu. In our tests it moved some heavy elements' by next to nothing, and Bi's in Bi₂Se₃ by over half.", "The gradients are those of the magnetic state, whose order, uneven filling of the orbitals or slight distortion can give a site a gradient or an asymmetry that the structure's symmetry forbids.", "The remaining notes are on the crystal's structure and ground state.", "Nearly all the compounds of Fr from which the hull is built are copies of like elements' compounds, so a missing competing phase is likelier than usual.", "r²SCAN puts Eu's filled 4f levels too high, which narrows the gap of a compound of divalent Eu or closes it, and its volume can be 5% too small. It also binds trivalent Eu too weakly, by about 0.6 eV for each Eu atom beyond its usual error, in our test against measurement.", "Beside the open 4f shell of trivalent Ce, Eu or Yb, the gap in r²SCAN usually opens at the 4f levels, and was 4 to 8 times too narrow in our tests on five oxides.", "r²SCAN can choose the wrong magnetic order, or give one to a crystal that really has none."], "caution": "The crystal's structure or ground state is in some doubt; see the notes after the results.", "structure": {"cell": {"a": 3.665, "c": 13.828}, "sites": [["Fr", "2c", "1/3", "2/3", 0.25], ["Eu", "2a", 0, 0, 0], ["O", "4f", "1/3", "2/3", 0.5806]], "relaxed_in": "r²SCAN", "starting_structure": "a guess, made by putting other elements into another crystal's structure, with its cell estimated from like compounds, by learned potentials and a fit to DFT's volumes"}, "values": {"sites": {"Eu": {"isomer_shift_mm_per_s": 0.7, "quadrupole_coupling_mm_per_s": null}}}, "ground_state": {"method": "r²SCAN", "program": "dft", "energy_above_hull_meV_per_atom": 0, "magnetic_order": "ferromagnetic", "kind_of_order_is_decided_in_this_method": false}, "notes_on_the_results": {"notes": ["At Eu the calculation gives a quadrupole coupling eQVzz of +25.33 mm/s, from Vzz = +20.2 along c and η = 0, with Vzz in 10²¹ V/m².", "No quadrupole coupling is given as a value, since the f shell isn't half full, and this calculation can't be relied on for which of its orbitals are filled.", "No hyperfine field is given, since in our tests at Eu and Gd its contact part was 3 to 8 times the whole measured field.", "The remaining notes are on the crystal's structure and ground state.", "Its Eu has a moment of about 6 μB, which marks it as trivalent, or nearly so. The real trivalent ion has no moment in its ground state, since its orbital moment, which is left out here, cancels its spin. r²SCAN also puts its one empty majority-spin 4f level at or just above the Fermi level, which closes any real gap or makes it far too narrow.", "The magnetic order is undecided, since the lowest states are too close to rank with confidence."]}, "run_times": {"this_property": ["r²SCAN single point with electric field gradients (8 atoms, 400 k-points, spin-polarised): 62 s on 4 vCPUs (Intel Xeon)."]}}